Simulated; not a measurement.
{"formula": "PtAs2", "space_group": "Pa-3", "property": "point defect", "of": {"defect": "Pt vacancy"}, "method": {"name": "HSE06 supercell at one k-point, with the atoms held where r²SCAN left them after a search in PBEsol, and corrected for its size", "program": "VASP 6.6.1, with our DFT code for the band gap and the permittivities, and pydefect 0.10.1 for the correction", "known_error": "This sort of defect wasn't checked systematically, but donors' levels deeper than 0.1 eV were 0.3 eV from measured ones on average, and anion vacancies' 0.5 eV."}, "caution": "Some of these results are doubtful; see the notes after them.", "structure": {"cell": {"a": 6.009}, "sites": [["Pt", "4a", 0, 0, 0], ["As", "8c", 0.384, 0.384, 0.384]], "relaxed_in": "r²SCAN", "starting_structure": "a measured one from the Crystallography Open Database"}, "values": {"host_band_gap_eV": 0.61, "stable_charges": null, "transition_levels": [{"charges": "-1/-2", "above_valence_band_eV": null, "below_conduction_band_eV": null}, {"charges": "-2/-3", "above_valence_band_eV": null, "below_conduction_band_eV": null}, {"charges": "-3/-4", "above_valence_band_eV": null, "below_conduction_band_eV": null}]}, "ground_state": {"method": "r²SCAN", "program": "our DFT code", "energy_above_hull_meV_per_atom": 0, "magnetic_order": "none"}, "notes_on_the_results": {"notes": ["Charges from +4 to −4 were calculated, in a supercell of 48 atoms whose images lie 10.4 Å apart. There, at one mean-value k-point, away from Γ, VASP relaxed 28 defect structures with PBEsol, and then, with r²SCAN, the best at each charge that the defect held. A relaxation stops, often at its first step in the second functional, once it is predicted to gain under 4 meV more in the first or 8 meV in the second, and that gain is counted. One that runs out of steps may have up to 50 meV left. The size correction (after Kumagai and Oba) uses a static permittivity of 27.", "VASP then ran HSE06 on seven of the defect's structures and on the perfect cell, with the atoms held. Those are the states that were stable in r²SCAN or might become so, and the hybrid hasn't tested any other charge. The valence-band top is the perfect cell's highest level, moved by r²SCAN's step from its k-point to the true top, and the gap of 0.6 eV is HSE06's by our DFT code. These values leave out spin–orbit coupling, which widens the ground state's gap by 0.02 eV.", "At a charge of 0 it was run only without spin, between two states that have spin. So a lower state there may have been missed, and the level that skips it isn't settled.", "A charge of +1 or +2 isn't counted, since its last carriers are probably the band's own, which only so small a cell holds near the defect.", "A carrier is widely spread in the hybrid. In so small a cell its exchange with itself and the size correction then make its level too deep, so that isn't settled. In our tests such acceptors came out 0.15 to 0.35 eV deeper than measured.", "As the Fermi level rises through the gap, the defect's charge seems to go from +2 to +1, then −1, then −2, then −3, then −4. (+2/+1) isn't settled, and came out 0.01 eV above the valence-band top and 0.59 eV below the conduction-band bottom. (+1/−1) isn't settled, and came out 0.17 eV above the valence-band top and 0.44 eV below the conduction-band bottom. It takes more than one electron at once, but there the charge 0 lies 0.04 eV higher, so near that a negative U isn't shown. (−1/−2) isn't settled, and came out 0.32 eV above the valence-band top and 0.29 eV below the conduction-band bottom. (−2/−3) isn't settled, and came out 0.43 eV above the valence-band top and 0.18 eV below the conduction-band bottom. (−3/−4) isn't settled, and came out 0.57 eV above the valence-band top and 0.04 eV below the conduction-band bottom.", "Counting from the valence-band top, the study from r²SCAN's energies, in the same gap, has (0/−1) at 0.06 eV; (−1/−2) at 0.24 eV; (−2/−3) at 0.35 eV; (−3/−4) at 0.49 eV.", "At a charge of −1, with one unpaired electron and 50% of the atoms' spin on four As, its 6 nearest As (at first 2.51 Å away) move about 0.1 Å inwards. At a charge of +1, with one unpaired electron and 41% of the atoms' spin on two As, its 6 nearest As (at first 2.51 Å away) move about 0.05 Å inwards. At a charge of −2, its 6 nearest As (at first 2.51 Å away) move about 0.1 Å inwards. At a charge of +2, its 6 nearest As (at first 2.51 Å away) move by under 0.05 Å on average. At a charge of −3, with one unpaired electron, its 6 nearest As (at first 2.51 Å away) move about 0.1 Å inwards.", "At a charge of +2, +1, −1 and −2 a carrier has a wide orbital, which in so small a cell gains up to 0.15 eV too much by exchange with itself, so it may be bound that much less.", "This method has missed carriers that trap themselves on low-spin Co in its oxides, so it may miss one on Pt here, and a level near a band edge may in truth be deeper. That near the valence-band top, and at so high a charge, (+2/+1) may not lie in the gap at all, given the error of the correction for the cell's size. That near the conduction-band bottom, and at so high a charge, (−1/−2), (−2/−3) and (−3/−4) may not lie in the gap at all, given the error of the correction for the cell's size.", "The study in r²SCAN has these doubts, which the hybrid hasn't tested. Two or more of the vacancy's holes can bond the anions around it in many ways, and the search began from few of those. In our tests on cations' vacancies a wider one lowered some states by over 1 eV, and changed the stable charges of 25 of 38, mostly by adding a positive one low in the gap. So at the charges that hold that many holes the energy may be too high, and a stable charge or a level may be missing or wrong.", "In r²SCAN another spin lay about as low at a charge of −2. The hybrid wasn't run with that spin, so such a charge may be more stable than it seems here.", "The remaining notes are on the crystal's structure and ground state.", "In r²SCAN, a gap as narrow as this crystal's is often half the real one, or less."]}, "run_times": {"this_property": ["Our DFT code, r²SCAN single point (12 atoms, 54 k-points): 7 s on 4 vCPUs (AMD EPYC).", "Our DFT code, HSE06 single point with band energies (12 atoms, 5×5×5 k-mesh, bands at 3 k-points): 2.0 min on 16 vCPUs (AMD EPYC).", "Our DFT code, r²SCAN single point with band energies (12 atoms, 5×5×5 k-mesh, bands at 4 k-points): 7 s on 4 vCPUs (AMD EPYC).", "Our DFT code, r²SCAN DFPT Γ-point phonons, permittivity and Born charges with their ground state (12 atoms, 5×5×5 k-mesh, further k-points of its own for the field's response): 61 s on 16 vCPUs (Intel Xeon).", "pydefect, finite-size charge corrections, 41 runs: 2 to 3 s each on 4 vCPUs (AMD EPYC), summing to 88 s.", "Its runs, timed or not, include those on the perfect crystal, and the semilocal search for the defect's structures."]}}